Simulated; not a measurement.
{"series": "On the (100) face of a rock-salt oxide, a metal atom takes 2 CH₃COO", "what_changes": "the compound", "about": "These values are gathered from the members' own records, and the series may have further members that aren't given here. A pair of members is compared in the methods that have both. The methods disagree on it if two put it in opposite orders, each by more than any stated margin, and it's otherwise too close to tell if one is within that margin. Signs are counted likewise. A percentage is null where the mean size is within the margin. Agreement between methods doesn't show that they're right.", "quantities": [{"quantity": "the energy to take up the last ligand from its acid, in eV", "methods_and_checks": ["A model of a step in thermal atomic layer etching. Materials and reagents are varied systematically, so this pair needn't be a known or workable etch. Each value is the energy of its equation's right side less the left, so a large positive one is a very unfavourable step. What isn't in square brackets is a gas. Each gas is the one written molecule, though some would condense or form dimers, as those of Al and Ga do strongly. Plane-wave PAW DFT, with no zero-point terms. Learned potentials proposed the structures, r²SCAN+rVV10 converged them, and any other method is a single point on those. RPBE has no dispersion term, so can put a state that dispersion binds, as it does a large adsorbed molecule, far too high. This sort missed our check against whether acetylacetone etches oxide powders continuously, a little or not at all, which tests only an order. Over 9 cases, the energy of an atom's whole removal from one flat face in r²SCAN+rVV10 put 7 of 20 like pairs (35%) in the measured order, where the mark was 75% and chance gives 50%. So these energies alone don't tell which oxides an acid etches. No other acid was tested. Split afterwards, 4 of 6 pairs of one valence were right, but only 3 of the other 14. The likely reason is that these energies lack the entropy of the gas that is used up, and so favour a metal that takes more ligands. With two or more ligands on the atom, one search alone can miss a far lower form. "], "members": [{"member": "CoO", "note": "[Co with 1 CH₃COO, 1 H] + CH₃COOH → [Co with 2 CH₃COO, 2 H]. With 2 CH₃COO, a form with a ligand on a neighbouring atom may lie lower. HSE06-D3(BJ) and rev-vdW-DF2 are less sure here. Its own record lists a doubt.", "r²SCAN+rVV10": -1.49, "HSE06-D3(BJ)": -0.99, "rev-vdW-DF2": -1.76, "RPBE": -0.62}, {"member": "MgO", "note": "[Mg with 1 CH₃COO, 1 H] + CH₃COOH → [Mg with 2 CH₃COO, 2 H]. By a learned potential, the surface with 2 CH₃COO on its Mg atom and 2 H on its O atoms is metastable by about 0.9 eV.", "r²SCAN+rVV10": -0.97, "HSE06-D3(BJ)": -0.91, "rev-vdW-DF2": -0.76, "RPBE": -0.08, "ωB97M-V": -0.91}, {"member": "NiO", "note": "[Ni with 1 CH₃COO, 1 H] + CH₃COOH → [Ni with 2 CH₃COO, 2 H]. With 2 CH₃COO, a form with a ligand on a neighbouring atom may lie lower. HSE06-D3(BJ) is less sure here. Its own record lists a doubt.", "r²SCAN+rVV10": -0.97, "HSE06-D3(BJ)": -0.83, "rev-vdW-DF2": -0.72, "RPBE": 0.21, "ωB97M-V": -0.8}], "agreement": {"margin": 0.03, "all methods but RPBE": {"on_each_member's_sign": {"agree": 3, "disagree": 0}, "on_each_pair's_order": {"agree": 2, "disagree": 0, "too_close_to_tell": 1}}, "all methods": {"on_each_member's_sign": {"agree": 2, "disagree": 1}, "on_each_pair's_order": {"agree": 2, "disagree": 0, "too_close_to_tell": 1}}, "HSE06-D3(BJ) against r²SCAN+rVV10": {"on_each_member's_sign": {"agree": 3, "disagree": 0}, "on_each_pair's_order": {"agree": 2, "disagree": 0, "too_close_to_tell": 1}, "mean_difference": 0.233, "mean_absolute_difference_as_percent_of_the_mean_size": 20.4, "mean_absolute_difference_in_changes_between_members_as_percent_of_their_mean_size": 84.6}, "rev-vdW-DF2 against r²SCAN+rVV10": {"on_each_member's_sign": {"agree": 3, "disagree": 0}, "on_each_pair's_order": {"agree": 2, "disagree": 0, "too_close_to_tell": 1}, "mean_difference": 0.0633, "mean_absolute_difference_as_percent_of_the_mean_size": 21.3, "mean_absolute_difference_in_changes_between_members_as_percent_of_their_mean_size": 100.0}, "ωB97M-V against r²SCAN+rVV10": {"on_each_member's_sign": {"agree": 2, "disagree": 0}, "on_each_pair's_order": {"agree": 0, "disagree": 0, "too_close_to_tell": 1}, "mean_difference": 0.115, "mean_absolute_difference_as_percent_of_the_mean_size": 11.9, "mean_absolute_difference_in_changes_between_members_as_percent_of_their_mean_size": null}, "RPBE against r²SCAN+rVV10": {"on_each_member's_sign": {"agree": 2, "disagree": 1}, "on_each_pair's_order": {"agree": 2, "disagree": 0, "too_close_to_tell": 1}, "mean_difference": 0.98, "mean_absolute_difference_as_percent_of_the_mean_size": 85.7, "mean_absolute_difference_in_changes_between_members_as_percent_of_their_mean_size": 59.6}}}, {"quantity": "the energy for the atom to leave with its ligands, in eV", "methods_and_checks": ["A model of a step in thermal atomic layer etching. Materials and reagents are varied systematically, so this pair needn't be a known or workable etch. Each value is the energy of its equation's right side less the left, so a large positive one is a very unfavourable step. What isn't in square brackets is a gas. Each gas is the one written molecule, though some would condense or form dimers, as those of Al and Ga do strongly. Plane-wave PAW DFT, with no zero-point terms. Learned potentials proposed the structures, r²SCAN+rVV10 converged them, and any other method is a single point on those. RPBE has no dispersion term, so can put a state that dispersion binds, as it does a large adsorbed molecule, far too high. This sort missed our check against whether acetylacetone etches oxide powders continuously, a little or not at all, which tests only an order. Over 9 cases, the energy of an atom's whole removal from one flat face in r²SCAN+rVV10 put 7 of 20 like pairs (35%) in the measured order, where the mark was 75% and chance gives 50%. So these energies alone don't tell which oxides an acid etches. No other acid was tested. Split afterwards, 4 of 6 pairs of one valence were right, but only 3 of the other 14. The likely reason is that these energies lack the entropy of the gas that is used up, and so favour a metal that takes more ligands. With two or more ligands on the atom, one search alone can miss a far lower form. "], "members": [{"member": "CoO", "note": "[Co with 2 CH₃COO, 2 H] → [vacancy, 2 H] + Co(CH₃COO)₂. With 2 CH₃COO, a form with a ligand on a neighbouring atom may lie lower. In r²SCAN+rVV10 another spin of Co(CH₃COO)₂ lies within 0.3 eV, which the other methods didn't calculate and may prefer. HSE06-D3(BJ) and rev-vdW-DF2 are less sure here. Its own record lists a doubt.", "r²SCAN+rVV10": 3.41, "HSE06-D3(BJ)": 3.05, "rev-vdW-DF2": 3.01, "RPBE": 1.04}, {"member": "MgO", "note": "[Mg with 2 CH₃COO, 2 H] → [vacancy, 2 H] + Mg(CH₃COO)₂. By a learned potential, the surface with 2 CH₃COO on its Mg atom and 2 H on its O atoms is metastable by about 0.9 eV.", "r²SCAN+rVV10": 3.14, "HSE06-D3(BJ)": 3.43, "rev-vdW-DF2": 2.66, "RPBE": 1.29, "ωB97M-V": 3.09}, {"member": "NiO", "note": "[Ni with 2 CH₃COO, 2 H] → [vacancy, 2 H] + Ni(CH₃COO)₂. With 2 CH₃COO, a form with a ligand on a neighbouring atom may lie lower. In r²SCAN+rVV10 another spin of Ni(CH₃COO)₂ lies within 0.3 eV, which the other methods didn't calculate and may prefer. The Ni ion's spin changes, on which methods differ much. HSE06-D3(BJ) is less sure here. Its own record lists a doubt.", "r²SCAN+rVV10": 3.27, "HSE06-D3(BJ)": 3.28, "rev-vdW-DF2": 2.09, "RPBE": 0.56, "ωB97M-V": 3.26}], "agreement": {"margin": 0.03, "all methods but RPBE": {"on_each_member's_sign": {"agree": 3, "disagree": 0}, "on_each_pair's_order": {"agree": 0, "disagree": 3}}, "all methods": {"on_each_member's_sign": {"agree": 3, "disagree": 0}, "on_each_pair's_order": {"agree": 0, "disagree": 3}}, "HSE06-D3(BJ) against r²SCAN+rVV10": {"on_each_member's_sign": {"agree": 3, "disagree": 0}, "on_each_pair's_order": {"agree": 0, "disagree": 3}, "mean_difference": -0.02, "mean_absolute_difference_as_percent_of_the_mean_size": 6.7, "mean_absolute_difference_in_changes_between_members_as_percent_of_their_mean_size": 240.7}, "rev-vdW-DF2 against r²SCAN+rVV10": {"on_each_member's_sign": {"agree": 3, "disagree": 0}, "on_each_pair's_order": {"agree": 2, "disagree": 1}, "mean_difference": -0.687, "mean_absolute_difference_as_percent_of_the_mean_size": 21.0, "mean_absolute_difference_in_changes_between_members_as_percent_of_their_mean_size": 288.9}, "ωB97M-V against r²SCAN+rVV10": {"on_each_member's_sign": {"agree": 2, "disagree": 0}, "on_each_pair's_order": {"agree": 1, "disagree": 0}, "mean_difference": -0.03, "mean_absolute_difference_as_percent_of_the_mean_size": 0.9, "mean_absolute_difference_in_changes_between_members_as_percent_of_their_mean_size": 30.8}, "RPBE against r²SCAN+rVV10": {"on_each_member's_sign": {"agree": 3, "disagree": 0}, "on_each_pair's_order": {"agree": 1, "disagree": 2}, "mean_difference": -2.31, "mean_absolute_difference_as_percent_of_the_mean_size": 70.6, "mean_absolute_difference_in_changes_between_members_as_percent_of_their_mean_size": 318.5}}}, {"quantity": "the energy of the whole removal from this site, in eV", "methods_and_checks": ["A model of a step in thermal atomic layer etching. Materials and reagents are varied systematically, so this pair needn't be a known or workable etch. Each value is the energy of its equation's right side less the left, so a large positive one is a very unfavourable step. What isn't in square brackets is a gas. Each gas is the one written molecule, though some would condense or form dimers, as those of Al and Ga do strongly. Plane-wave PAW DFT, with no zero-point terms. Learned potentials proposed the structures, r²SCAN+rVV10 converged them, and any other method is a single point on those. RPBE has no dispersion term, so can put a state that dispersion binds, as it does a large adsorbed molecule, far too high. This sort missed our check against whether acetylacetone etches oxide powders continuously, a little or not at all, which tests only an order. Over 9 cases, the energy of an atom's whole removal from one flat face in r²SCAN+rVV10 put 7 of 20 like pairs (35%) in the measured order, where the mark was 75% and chance gives 50%. So these energies alone don't tell which oxides an acid etches. No other acid was tested. Split afterwards, 4 of 6 pairs of one valence were right, but only 3 of the other 14. The likely reason is that these energies lack the entropy of the gas that is used up, and so favour a metal that takes more ligands. With two or more ligands on the atom, one search alone can miss a far lower form. "], "members": [{"member": "CoO", "note": "[surface] + 2 CH₃COOH → [vacancy, 2 H] + Co(CH₃COO)₂. In r²SCAN+rVV10 another spin of Co(CH₃COO)₂ lies within 0.3 eV, which the other methods didn't calculate and may prefer. HSE06-D3(BJ) and rev-vdW-DF2 are less sure here. Its own record lists a doubt.", "r²SCAN+rVV10": 0.35, "HSE06-D3(BJ)": 0.6, "rev-vdW-DF2": -0.13, "RPBE": -0.06}, {"member": "MgO", "note": "[surface] + 2 CH₃COOH → [vacancy, 2 H] + Mg(CH₃COO)₂.", "r²SCAN+rVV10": 0.55, "HSE06-D3(BJ)": 0.86, "rev-vdW-DF2": 0.55, "RPBE": 0.5, "ωB97M-V": 0.61}, {"member": "NiO", "note": "[surface] + 2 CH₃COOH → [vacancy, 2 H] + Ni(CH₃COO)₂. In r²SCAN+rVV10 another spin of Ni(CH₃COO)₂ lies within 0.3 eV, which the other methods didn't calculate and may prefer. The Ni ion's spin changes, on which methods differ much. HSE06-D3(BJ) is less sure here. Its own record lists a doubt.", "r²SCAN+rVV10": 0.85, "HSE06-D3(BJ)": 1.13, "rev-vdW-DF2": 0.12, "RPBE": 0.29, "ωB97M-V": 1.11}], "agreement": {"margin": 0.03, "all methods but RPBE": {"on_each_member's_sign": {"agree": 2, "disagree": 1}, "on_each_pair's_order": {"agree": 2, "disagree": 1}}, "all methods": {"on_each_member's_sign": {"agree": 2, "disagree": 1}, "on_each_pair's_order": {"agree": 2, "disagree": 1}}, "HSE06-D3(BJ) against r²SCAN+rVV10": {"on_each_member's_sign": {"agree": 3, "disagree": 0}, "on_each_pair's_order": {"agree": 3, "disagree": 0}, "mean_difference": 0.28, "mean_absolute_difference_as_percent_of_the_mean_size": 48.0, "mean_absolute_difference_in_changes_between_members_as_percent_of_their_mean_size": 12.0}, "rev-vdW-DF2 against r²SCAN+rVV10": {"on_each_member's_sign": {"agree": 2, "disagree": 1}, "on_each_pair's_order": {"agree": 2, "disagree": 1}, "mean_difference": -0.403, "mean_absolute_difference_as_percent_of_the_mean_size": 69.1, "mean_absolute_difference_in_changes_between_members_as_percent_of_their_mean_size": 146.0}, "ωB97M-V against r²SCAN+rVV10": {"on_each_member's_sign": {"agree": 2, "disagree": 0}, "on_each_pair's_order": {"agree": 1, "disagree": 0}, "mean_difference": 0.16, "mean_absolute_difference_as_percent_of_the_mean_size": 22.9, "mean_absolute_difference_in_changes_between_members_as_percent_of_their_mean_size": 66.7}, "RPBE against r²SCAN+rVV10": {"on_each_member's_sign": {"agree": 2, "disagree": 1}, "on_each_pair's_order": {"agree": 2, "disagree": 1}, "mean_difference": -0.34, "mean_absolute_difference_as_percent_of_the_mean_size": 58.3, "mean_absolute_difference_in_changes_between_members_as_percent_of_their_mean_size": 102.0}}}, {"quantity": "the energy of the whole removal from the bulk crystal, in eV", "methods_and_checks": ["A model of a step in thermal atomic layer etching. Materials and reagents are varied systematically, so this pair needn't be a known or workable etch. Each value is the energy of its equation's right side less the left, so a large positive one is a very unfavourable step. What isn't in square brackets is a gas. Each gas is the one written molecule, though some would condense or form dimers, as those of Al and Ga do strongly. Plane-wave PAW DFT, with no zero-point terms. Learned potentials proposed the structures, r²SCAN+rVV10 converged them, and any other method is a single point on those. RPBE has no dispersion term, so can put a state that dispersion binds, as it does a large adsorbed molecule, far too high. This sort missed our check against whether acetylacetone etches oxide powders continuously, a little or not at all, which tests only an order. Over 9 cases, the energy of an atom's whole removal from one flat face in r²SCAN+rVV10 put 7 of 20 like pairs (35%) in the measured order, where the mark was 75% and chance gives 50%. So these energies alone don't tell which oxides an acid etches. No other acid was tested. Split afterwards, 4 of 6 pairs of one valence were right, but only 3 of the other 14. The likely reason is that these energies lack the entropy of the gas that is used up, and so favour a metal that takes more ligands. With two or more ligands on the atom, one search alone can miss a far lower form. "], "members": [{"member": "CoO", "note": "[Co's share of the crystal] + 2 CH₃COOH → Co(CH₃COO)₂ + H₂O. In r²SCAN+rVV10 another spin of Co(CH₃COO)₂ lies within 0.3 eV, which the other methods didn't calculate and may prefer. Its own record lists a doubt.", "r²SCAN+rVV10": 1.01, "HSE06-D3(BJ)": 0.89, "rev-vdW-DF2": 0.87, "RPBE": 0.13}, {"member": "MgO", "note": "[Mg's share of the crystal] + 2 CH₃COOH → Mg(CH₃COO)₂ + H₂O.", "r²SCAN+rVV10": 1.0, "HSE06-D3(BJ)": 1.22, "rev-vdW-DF2": 0.81, "RPBE": 0.29, "ωB97M-V": 1.0}, {"member": "NiO", "note": "[Ni's share of the crystal] + 2 CH₃COOH → Ni(CH₃COO)₂ + H₂O. In r²SCAN+rVV10 another spin of Ni(CH₃COO)₂ lies within 0.3 eV, which the other methods didn't calculate and may prefer. The Ni ion's spin changes, on which methods differ much. Its own record lists a doubt.", "r²SCAN+rVV10": 1.27, "HSE06-D3(BJ)": 1.34, "rev-vdW-DF2": 0.45, "RPBE": -0.01, "ωB97M-V": 1.36}], "agreement": {"margin": 0.03, "all methods but RPBE": {"on_each_member's_sign": {"agree": 3, "disagree": 0}, "on_each_pair's_order": {"agree": 0, "disagree": 3}}, "all methods": {"on_each_member's_sign": {"agree": 2, "disagree": 0, "too_close_to_tell": 1}, "on_each_pair's_order": {"agree": 0, "disagree": 3}}, "HSE06-D3(BJ) against r²SCAN+rVV10": {"on_each_member's_sign": {"agree": 3, "disagree": 0}, "on_each_pair's_order": {"agree": 2, "disagree": 0, "too_close_to_tell": 1}, "mean_difference": 0.0567, "mean_absolute_difference_as_percent_of_the_mean_size": 12.5, "mean_absolute_difference_in_changes_between_members_as_percent_of_their_mean_size": 125.9}, "rev-vdW-DF2 against r²SCAN+rVV10": {"on_each_member's_sign": {"agree": 3, "disagree": 0}, "on_each_pair's_order": {"agree": 0, "disagree": 2, "too_close_to_tell": 1}, "mean_difference": -0.383, "mean_absolute_difference_as_percent_of_the_mean_size": 35.1, "mean_absolute_difference_in_changes_between_members_as_percent_of_their_mean_size": 251.9}, "ωB97M-V against r²SCAN+rVV10": {"on_each_member's_sign": {"agree": 2, "disagree": 0}, "on_each_pair's_order": {"agree": 1, "disagree": 0}, "mean_difference": 0.045, "mean_absolute_difference_as_percent_of_the_mean_size": 4.0, "mean_absolute_difference_in_changes_between_members_as_percent_of_their_mean_size": 33.3}, "RPBE against r²SCAN+rVV10": {"on_each_member's_sign": {"agree": 2, "disagree": 0, "too_close_to_tell": 1}, "on_each_pair's_order": {"agree": 0, "disagree": 2, "too_close_to_tell": 1}, "mean_difference": -0.957, "mean_absolute_difference_as_percent_of_the_mean_size": 87.5, "mean_absolute_difference_in_changes_between_members_as_percent_of_their_mean_size": 211.1}}}]}